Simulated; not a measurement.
{"material": "Cmcm V₂B₃(010) on Pmmn Cu₃Sn(001)", "family": "joints between two conductors", "design": {"substrate": "Cu3Sn", "film": "V2B3", "fit": 1}, "method": "One abrupt interface between two stoichiometric slabs in vacuum, at 0 K, with the film strained to the substrate. Indices are on the axes of each space group's standard setting. Each crystal was relaxed beforehand in r²SCAN+rVV10 in VASP. The learned potential PET-MAD ranked its faces and endings, and with D3 chose the arrangement, and but for magnetic metals and some other magnets set the film's thinning and inner displacements and each slab's far face, which DFT holds as they are. r²SCAN+rVV10 in our DFT code (PAW, 480 eV, dipole correction) relaxed up to 6 Å on each side of the interface, and the same atoms of each slab alone, for up to three pairs of endings. The values are those of the pair with the highest work of separation less the cost of its two cuts, which is the potential's less what the bare slabs gain in DFT.", "check_against_measurements": {"summary": "The works were compared with published values for 30 pairs. The 6 pairs of solid elements, whose values rest on estimated surface energies, were 0.27 J/m² off (root mean square), but the 24 of a metal on a carbide, nitride or boride, mostly measured as liquid drops and then raised by 28% (the median by which the solid metals' calculated surface energies exceed their liquids' measured surface tensions), were 1.3 J/m² too high on average, and their differences hardly beat predicting none (1.15 against 1.26 J/m²). The work functions of 41 faces, nearly all of elements, were 0.31 eV off, and 0.11 eV too low on average. Works between other compounds, and the distance, are unchecked. About a fifth of the library was added after this comparison: most of its magnets, ordered alloys and semimetals, every crystal of over 24 atoms, and those with Pr, Nd or a noble gas.", "properties": {"work of separation": {"bar": "missed, with an error in a change of 1.18 J/m², against a bar of 0.45 and 1.44 for predicting no change", "least_change_taken_as_resolved": "1.45 J/m²"}, "contact potential": {"bar": "missed, with an error in a change of 0.41 eV, against a bar of 0.30 and 0.82 for predicting no change", "least_change_taken_as_resolved": "0.45 eV"}}}, "warnings": ["Nothing tests how far the two crystals would react in time, or whether this interface could be grown. Other faces, endings or oxygen contents can give very different values."], "caution": "Some of these results are doubtful; see the notes after them.", "substrate": {"formula": "Cu3Sn", "space_group": "Pmmn", "lattice_lengths_A": [4.282, 5.459, 4.757], "face": "(001)", "cells_in_the_ending": 1, "outer_planes_before_relaxing": "CuSn, Cu₂ at 0.9 Å, Cu₂ at 2.4 Å", "on_the_relaxed_bare_face": "each element's outermost atom lies at a depth of 0.0 Å for Sn and 0.5 Å for Cu", "bare_work_function_eV": 4.64}, "film": {"formula": "V2B3", "space_group": "Cmcm", "lattice_lengths_A": [3.02, 18.328, 2.968], "face": "(010)", "cells_in_the_ending": 1, "outer_planes_before_relaxing": "V, B at 0.7 Å, B at 1.6 Å, V at 2.5 Å", "on_the_relaxed_bare_face": "each element's outermost atom lies at a depth of 0.0 Å for V and 0.6 Å for B", "note": "The lattice lengths are the unstrained crystal's, and the bare levels the strained film's.", "bare_work_function_eV": 4.22}, "fit": "8 cells of V₂B₃(010) on 3 of Cu₃Sn(001), with [101] along [100], in 70.1 Å² and 232 atoms; the film is strained by +1.3% and −3.5% in the plane and +0.5% along its normal", "values": {"work_of_separation_J_per_m2": 3.29, "shortest_distance_across_A": 2.2, "contact_potential_eV": -0.41}, "standard_errors": {}, "definitions": {"work_of_separation_J_per_m2": "The energy to part the interface into two relaxed slabs, with the film still strained.", "shortest_distance_across_A": "The shortest distance between an atom of the substrate and one of the film.", "contact_potential_eV": "The film's work function less the substrate's, on the bare faces that join."}, "search": ["the learned potential PET-MAD, with D3's dispersion, relaxed 32 placings, and has a work of separation of 3.58 J/m² for this one", "Cu₃Sn ends, before relaxing and in one cell of its face, in CuSn, Cu₂ at 0.9 Å, Cu₂ at 2.4 Å", "V₂B₃ ends, before relaxing and in one cell of its face, in V, B at 0.7 Å, B at 1.6 Å, V at 2.5 Å"], "other_endings": [], "bonding": "shortest distance across 2.20 Å (B–Cu, the film's atom first); contacts within 1.17 times their covalent radii and 0.7 Å of both atoms' shortest: B–Cu 7.1 per nm² at 2.20–2.35 Å, V–Cu 34.2 per nm² at 2.44–3.06 Å, V–Sn 12.8 per nm² at 2.58–3.28 Å", "structure": {"cell_A": [[4.282, 0.0, 0.0], [0.0, 16.378, 0.0], [0.0, 0.0, 44.8]], "symbols": "Sn Cu Cu Cu Cu Cu Cu Sn Sn Cu Cu Cu Cu Cu Cu Sn Sn Cu Cu Cu Cu Cu Cu Sn Sn Cu Cu Cu Cu Cu Cu Sn Sn Cu Cu Cu Cu Cu Cu Sn Sn Cu Cu Cu Cu Cu Cu Sn Sn Cu Cu Cu Cu Cu Cu Sn Sn Cu Cu Cu Cu Cu Cu Sn Sn Cu Cu Cu Cu Cu Cu Sn V B B V B B V B B V V B B V B B V B B V V B B V B B V B B V V B B V B B V B B V V B B V B B V B B V V B B V B B V B B V V B B V B B V B B V V B B V B B V B B V V B B V B B V B B V V B B V B B V B B V V B B V B B V B B V V B B V B B V B B V V B B V B B V B B V V B B V B B V B B V V B B V B B V B B V V B B V B B V B B V", "substrate_atoms": 72, "positions_from_the_learned_potential_A": [[2.14, 0.0, 6.71], [2.14, 2.73, 7.11], [4.28, 4.07, 7.64], [0.0, 1.39, 7.64], [2.14, 4.15, 9.16], [2.14, 1.31, 9.16], [4.28, 0.0, 9.78], [0.0, 2.73, 10.01], [2.14, 0.0, 11.52], [2.14, 2.73, 11.7], [0.0, 4.08, 12.4], [0.0, 1.38, 12.4], [2.14, 4.11, 13.88], [2.14, 1.35, 13.88], [4.27, 0.0, 14.58], [0.0, 2.71, 14.77], [2.13, 0.33, 16.3], [2.13, 2.84, 17.76], [4.28, 4.02, 17.04], [4.27, 1.51, 17.29], [2.11, 4.98, 19.9], [2.13, 1.14, 19.83], [4.27, 16.33, 19.32], [4.26, 3.03, 19.51], [2.14, 5.46, 6.71], [2.14, 8.19, 7.11], [4.28, 9.53, 7.64], [0.0, 6.85, 7.64], [2.14, 9.61, 9.16], [2.14, 6.77, 9.16], [4.28, 5.46, 9.78], [0.0, 8.19, 10.01], [2.14, 5.46, 11.52], [2.14, 8.19, 11.7], [0.0, 9.54, 12.4], [0.0, 6.84, 12.4], [2.14, 9.57, 13.88], [2.14, 6.81, 13.88], [4.28, 5.41, 14.62], [0.0, 8.17, 14.6], [2.14, 5.33, 16.39], [2.14, 8.19, 16.26], [0.01, 9.54, 16.85], [4.28, 6.88, 16.88], [2.11, 9.53, 19.87], [2.11, 6.99, 18.47], [4.25, 5.69, 19.01], [4.25, 8.3, 19.09], [2.14, 10.92, 6.71], [2.14, 13.65, 7.11], [4.28, 14.99, 7.64], [0.0, 12.31, 7.64], [2.14, 15.07, 9.16], [2.14, 12.23, 9.16], [4.28, 10.92, 9.78], [0.0, 13.65, 10.01], [2.14, 10.92, 11.52], [2.14, 13.65, 11.7], [0.0, 15.0, 12.4], [0.0, 12.3, 12.4], [2.14, 15.03, 13.88], [2.14, 12.27, 13.88], [4.28, 10.96, 14.56], [0.0, 13.66, 14.8], [2.14, 10.91, 16.25], [2.14, 13.64, 16.69], [4.27, 15.25, 16.95], [4.28, 12.1, 17.14], [2.14, 15.33, 18.54], [2.13, 11.9, 18.74], [4.27, 11.19, 19.84], [0.0, 13.76, 19.05], [2.11, 9.25, 38.09], [2.11, 11.3, 37.55], [3.18, 8.23, 36.59], [3.18, 10.27, 35.68], [3.18, 8.23, 34.85], [2.11, 11.3, 33.99], [2.11, 9.25, 33.12], [4.25, 9.25, 32.26], [3.18, 8.23, 31.32], [3.18, 10.27, 30.64], [3.18, 8.23, 29.0], [3.18, 10.27, 28.31], [2.11, 9.25, 27.38], [4.25, 9.25, 26.51], [2.11, 9.25, 25.65], [3.18, 10.27, 24.8], [1.04, 10.27, 23.95], [3.17, 10.28, 23.07], [2.12, 9.26, 22.14], [2.13, 11.35, 21.51], [2.11, 13.35, 38.09], [2.11, 15.39, 37.55], [3.18, 12.32, 36.59], [3.18, 14.37, 35.68], [3.18, 12.32, 34.85], [2.11, 15.39, 33.99], [2.11, 13.35, 33.12], [4.25, 13.35, 32.26], [3.18, 12.32, 31.32], [3.18, 14.37, 30.64], [3.18, 12.32, 29.0], [3.18, 14.37, 28.31], [2.11, 13.35, 27.38], [4.25, 13.35, 26.51], [2.11, 13.35, 25.66], [3.17, 14.37, 24.8], [1.03, 14.37, 23.95], [3.16, 14.4, 23.06], [2.09, 13.36, 22.17], [2.1, 15.38, 21.37], [4.25, 11.3, 38.09], [4.25, 13.34, 37.55], [1.04, 10.27, 36.59], [1.04, 12.32, 35.68], [1.04, 10.27, 34.85], [4.25, 13.35, 33.99], [4.25, 11.3, 33.12], [2.11, 11.3, 32.26], [1.04, 10.27, 31.32], [1.04, 12.32, 30.64], [1.04, 10.27, 29.0], [1.04, 12.32, 28.31], [4.25, 11.3, 27.38], [2.11, 11.3, 26.51], [4.25, 11.29, 25.66], [1.04, 12.32, 24.81], [3.18, 12.33, 23.96], [1.05, 12.32, 23.09], [4.26, 11.3, 22.16], [4.23, 13.32, 21.58], [2.11, 1.06, 38.09], [2.11, 3.11, 37.55], [3.18, 0.04, 36.59], [3.18, 2.09, 35.68], [3.18, 0.04, 34.85], [2.11, 3.11, 33.99], [2.11, 1.06, 33.12], [4.25, 1.06, 32.26], [3.18, 0.04, 31.32], [3.18, 2.09, 30.64], [3.18, 0.04, 29.0], [3.18, 2.09, 28.31], [2.11, 1.06, 27.38], [4.25, 1.06, 26.51], [2.11, 1.06, 25.66], [3.18, 2.08, 24.81], [1.04, 2.08, 23.95], [3.17, 2.07, 23.08], [2.12, 1.04, 22.13], [2.1, 3.08, 21.53], [4.25, 15.39, 38.09], [4.25, 1.06, 37.55], [1.04, 14.37, 36.59], [1.04, 0.04, 35.68], [1.04, 14.37, 34.85], [4.25, 1.06, 33.99], [4.25, 15.39, 33.12], [2.11, 15.39, 32.26], [1.04, 14.37, 31.32], [1.04, 0.04, 30.64], [1.04, 14.37, 29.0], [1.04, 0.04, 28.31], [4.25, 15.39, 27.38], [2.11, 15.39, 26.51], [4.25, 15.39, 25.65], [1.04, 0.03, 24.79], [3.18, 0.04, 23.94], [1.05, 0.02, 23.04], [4.24, 15.39, 22.14], [4.26, 1.09, 21.52], [2.11, 5.16, 38.09], [2.11, 7.2, 37.55], [3.18, 4.13, 36.59], [3.18, 6.18, 35.68], [3.18, 4.13, 34.85], [2.11, 7.2, 33.99], [2.11, 5.16, 33.12], [4.25, 5.16, 32.26], [3.18, 4.13, 31.32], [3.18, 6.18, 30.64], [3.18, 4.13, 29.0], [3.18, 6.18, 28.31], [2.11, 5.16, 27.38], [4.25, 5.16, 26.51], [2.11, 5.16, 25.65], [3.18, 6.18, 24.78], [1.04, 6.18, 23.93], [3.17, 6.19, 23.03], [2.1, 5.16, 22.12], [2.11, 7.21, 21.35], [4.25, 3.11, 38.09], [4.25, 5.16, 37.55], [1.04, 2.09, 36.59], [1.04, 4.13, 35.68], [1.04, 2.08, 34.85], [4.25, 5.16, 33.99], [4.25, 3.11, 33.12], [2.11, 3.11, 32.26], [1.04, 2.09, 31.32], [1.04, 4.13, 30.64], [1.04, 2.08, 29.0], [1.04, 4.13, 28.31], [4.25, 3.11, 27.38], [2.11, 3.11, 26.51], [4.25, 3.11, 25.66], [1.04, 4.14, 24.8], [3.18, 4.14, 23.95], [1.05, 4.14, 23.07], [4.25, 3.11, 22.23], [4.25, 5.13, 21.5], [4.25, 7.21, 38.09], [4.25, 9.25, 37.55], [1.04, 6.18, 36.59], [1.04, 8.23, 35.68], [1.04, 6.18, 34.85], [4.25, 9.25, 33.99], [4.25, 7.2, 33.12], [2.11, 7.2, 32.26], [1.04, 6.18, 31.32], [1.04, 8.23, 30.64], [1.04, 6.18, 29.0], [1.04, 8.23, 28.31], [4.25, 7.2, 27.38], [2.11, 7.2, 26.51], [4.25, 7.2, 25.65], [1.04, 8.22, 24.78], [3.18, 8.23, 23.93], [1.06, 8.21, 23.04], [4.26, 7.19, 22.14], [4.25, 9.26, 21.54]], "relaxed_positions_A": [[2.14, 0.0, 6.71], [2.14, 2.73, 7.11], [4.28, 4.07, 7.64], [0.0, 1.39, 7.64], [2.14, 4.15, 9.16], [2.14, 1.31, 9.16], [4.28, 0.0, 9.78], [0.0, 2.73, 10.01], [2.14, 0.0, 11.52], [2.14, 2.73, 11.7], [0.0, 4.08, 12.4], [0.0, 1.38, 12.4], [2.14, 4.11, 13.88], [2.14, 1.35, 13.88], [4.28, -0.03, 14.56], [0.0, 2.67, 14.75], [2.13, 0.33, 16.33], [2.12, 2.67, 17.8], [4.27, 3.74, 17.03], [4.27, 1.12, 17.99], [2.12, 5.12, 19.97], [2.12, 1.12, 19.85], [4.25, 15.79, 19.89], [4.25, 3.1, 19.63], [2.14, 5.46, 6.71], [2.14, 8.19, 7.11], [4.28, 9.53, 7.64], [0.0, 6.85, 7.64], [2.14, 9.61, 9.16], [2.14, 6.77, 9.16], [4.28, 5.46, 9.78], [0.0, 8.19, 10.01], [2.14, 5.46, 11.52], [2.14, 8.19, 11.7], [0.0, 9.54, 12.4], [0.0, 6.84, 12.4], [2.14, 9.57, 13.88], [2.14, 6.81, 13.88], [4.28, 5.42, 14.61], [-0.0, 8.2, 14.68], [2.13, 5.2, 16.43], [2.14, 8.11, 16.25], [0.02, 9.42, 17.27], [4.27, 6.9, 16.89], [2.11, 9.51, 19.85], [2.12, 6.97, 18.42], [4.26, 5.46, 18.78], [4.26, 7.88, 19.49], [2.14, 10.92, 6.71], [2.14, 13.65, 7.11], [4.28, 14.99, 7.64], [0.0, 12.31, 7.64], [2.14, 15.07, 9.16], [2.14, 12.23, 9.16], [4.28, 10.92, 9.78], [0.0, 13.65, 10.01], [2.14, 10.92, 11.52], [2.14, 13.65, 11.7], [0.0, 15.0, 12.4], [0.0, 12.3, 12.4], [2.14, 15.03, 13.88], [2.14, 12.27, 13.88], [4.29, 10.96, 14.52], [0.0, 13.65, 14.82], [2.16, 10.74, 16.24], [2.14, 13.59, 16.78], [4.27, 15.21, 16.98], [4.29, 11.96, 16.97], [2.11, 15.38, 18.63], [2.1, 11.74, 18.69], [4.25, 11.15, 19.84], [-0.06, 13.52, 18.9], [2.12, 9.37, 38.15], [2.12, 11.42, 37.62], [3.18, 8.35, 36.65], [3.18, 10.39, 35.74], [3.18, 8.34, 34.92], [2.11, 11.42, 34.05], [2.11, 9.37, 33.19], [4.25, 9.37, 32.32], [3.18, 8.35, 31.38], [3.18, 10.39, 30.7], [3.18, 8.34, 29.06], [3.18, 10.39, 28.38], [2.11, 9.37, 27.44], [4.26, 9.37, 26.58], [2.11, 9.37, 25.71], [3.18, 10.39, 24.84], [1.04, 10.39, 23.98], [3.17, 10.41, 23.1], [2.11, 9.39, 22.17], [2.12, 11.45, 21.48], [2.12, 13.46, 38.15], [2.12, 15.51, 37.62], [3.18, 12.44, 36.65], [3.18, 14.49, 35.74], [3.18, 12.44, 34.92], [2.11, 15.51, 34.05], [2.11, 13.46, 33.19], [4.25, 13.46, 32.32], [3.18, 12.44, 31.38], [3.18, 14.49, 30.7], [3.18, 12.44, 29.06], [3.18, 14.49, 28.38], [2.11, 13.46, 27.44], [4.26, 13.46, 26.58], [2.11, 13.46, 25.71], [3.18, 14.49, 24.84], [1.04, 14.48, 23.98], [3.18, 14.49, 23.09], [2.11, 13.47, 22.19], [2.1, 15.47, 21.47], [4.26, 11.42, 38.15], [4.26, 13.46, 37.62], [1.04, 10.39, 36.65], [1.04, 12.44, 35.74], [1.04, 10.39, 34.92], [4.25, 13.46, 34.05], [4.25, 11.42, 33.19], [2.11, 11.42, 32.32], [1.04, 10.39, 31.38], [1.04, 12.44, 30.7], [1.04, 10.39, 29.06], [1.04, 12.44, 28.38], [4.25, 11.42, 27.44], [2.11, 11.42, 26.58], [4.25, 11.42, 25.71], [1.04, 12.44, 24.84], [3.18, 12.45, 23.98], [1.05, 12.44, 23.1], [4.25, 11.44, 22.17], [4.26, 13.47, 21.55], [2.12, 1.18, 38.15], [2.12, 3.23, 37.62], [3.18, 0.16, 36.65], [3.18, 2.2, 35.74], [3.18, 0.16, 34.92], [2.11, 3.23, 34.05], [2.11, 1.18, 33.19], [4.25, 1.18, 32.32], [3.18, 0.16, 31.38], [3.18, 2.2, 30.7], [3.18, 0.16, 29.06], [3.18, 2.2, 28.38], [2.11, 1.18, 27.44], [4.26, 1.18, 26.58], [2.11, 1.17, 25.71], [3.18, 2.2, 24.85], [1.04, 2.2, 23.98], [3.18, 2.19, 23.12], [2.12, 1.15, 22.17], [2.11, 3.19, 21.55], [4.26, 15.51, 38.15], [4.26, 1.18, 37.62], [1.04, 14.49, 36.65], [1.04, 0.16, 35.74], [1.04, 14.49, 34.92], [4.25, 1.18, 34.05], [4.25, 15.51, 33.19], [2.11, 15.51, 32.32], [1.04, 14.49, 31.38], [1.04, 0.16, 30.7], [1.04, 14.49, 29.06], [1.04, 0.16, 28.38], [4.25, 15.51, 27.44], [2.11, 15.51, 26.58], [4.26, 15.51, 25.71], [1.05, 0.15, 24.84], [3.19, 0.15, 23.97], [1.05, 0.14, 23.08], [4.25, 15.51, 22.15], [4.27, 1.2, 21.55], [2.12, 5.28, 38.15], [2.12, 7.32, 37.62], [3.18, 4.25, 36.65], [3.18, 6.3, 35.74], [3.18, 4.25, 34.92], [2.11, 7.32, 34.05], [2.11, 5.27, 33.19], [4.25, 5.27, 32.32], [3.18, 4.25, 31.38], [3.18, 6.3, 30.7], [3.18, 4.25, 29.06], [3.18, 6.3, 28.38], [2.11, 5.27, 27.44], [4.26, 5.27, 26.58], [2.11, 5.28, 25.71], [3.18, 6.3, 24.83], [1.04, 6.3, 23.97], [3.18, 6.3, 23.08], [2.12, 5.27, 22.16], [2.12, 7.33, 21.46], [4.26, 3.23, 38.15], [4.26, 5.27, 37.62], [1.04, 2.2, 36.65], [1.04, 4.25, 35.74], [1.04, 2.2, 34.92], [4.25, 5.27, 34.05], [4.25, 3.23, 33.19], [2.11, 3.23, 32.32], [1.04, 2.2, 31.38], [1.04, 4.25, 30.7], [1.04, 2.2, 29.06], [1.04, 4.25, 28.38], [4.25, 3.23, 27.44], [2.11, 3.23, 26.58], [4.26, 3.23, 25.71], [1.04, 4.25, 24.84], [3.18, 4.26, 23.98], [1.05, 4.26, 23.1], [4.25, 3.24, 22.25], [4.26, 5.28, 21.49], [4.26, 7.32, 38.15], [4.26, 9.37, 37.62], [1.04, 6.3, 36.65], [1.04, 8.35, 35.74], [1.04, 6.3, 34.92], [4.25, 9.37, 34.05], [4.25, 7.32, 33.19], [2.11, 7.32, 32.32], [1.04, 6.3, 31.38], [1.04, 8.35, 30.7], [1.04, 6.3, 29.06], [1.04, 8.35, 28.38], [4.25, 7.32, 27.44], [2.11, 7.32, 26.58], [4.26, 7.32, 25.71], [1.05, 8.34, 24.84], [3.19, 8.35, 23.97], [1.06, 8.34, 23.09], [4.26, 7.32, 22.2], [4.25, 9.39, 21.58]], "largest_force_eV_per_A": 0.04}, "notes_on_the_results": {"warnings": ["The joined cell has rearranged, moving an atom of Cu in Cu₃Sn by 1.7 Å, and another search could end elsewhere."]}, "run_times": ["structure search with the learned potential PET-MAD and D3 (232 atoms): 418 s on 16 vCPUs (AMD EPYC).", "r²SCAN+rVV10 relaxation of a slab in our DFT code, 3 runs (72 to 232 atoms): 162 to 1,919 s each on 16 vCPUs (AMD EPYC, Intel Xeon).", "r²SCAN+rVV10 single point of a slab in our DFT code (232 atoms): 374 s on 60 vCPUs (AMD EPYC).", "r²SCAN+rVV10 single point of a slab in our DFT code, 2 runs (72 to 160 atoms): 53 to 82 s each on 16 vCPUs (AMD EPYC)."]}